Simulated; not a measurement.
{"material": "amorphous SiO₂/largely crystalline HfO₂ with an oxide layer of 75% Dy and 25% Sc", "family": "dipole layers between amorphous silica and largely crystalline hafnia", "design": {"dopant": "Sc", "codopant": "Dy", "share": 75}, "added_cations_1e14_per_cm2": {"Dy": 5.44, "Sc": 1.81}, "method": "Learned potentials made this structure. NEP89 quenched the two films, and PET-MAD relaxed them, and then, with every mass set to 25 u, melted the middle of the stack at 5000 K, held it at 3200 K for 4.5 ps, cooled it to 1400 K in 9 ps and then to 100 K, and relaxed it. r²SCAN in our DFT code at 500 eV (PAW, Γ point, dipole correction) then relaxed it for up to 12 steps, towards 0.12 eV/Å. Atoms tagged 0 stayed where the potentials put them, and those tagged 2 moved as one body. The undoped stacks' and crystalline oxides' values were calculated beforehand in our DFT code, with the same PAW files. A threshold shift is the vacuum step of a blank, which is the same stack with a layer of HfO₂, less this stack's. The learned potential is poor for open 4f shells, so it melted Y in place of Dy, and only the DFT relaxation tells the two apart. There Dy is trivalent, with its 4f electrons held in the core, so their levels are left out of the gap.", "check_against_measurements": "This method missed its check: for six elements, differences between mean shifts were 0.32 V off, where 0.25 was allowed and predicting no change gives 0.44. That supports a large change's direction, and not its size. The other quantities are unchecked. Measured with Dy alone, in other stacks: about −0.25 V from a 1 nm cap, of which an unknown share reached the interface (Van Elshocht et al., Journal of Vacuum Science and Technology B 27, 209, 2009). Measured with Sc alone, in other stacks: −0.05 V for a whole film of its oxide, with fixed charge taken out (Adachi et al., ECS Transactions 11(4), 157, 2007).", "limits": "There is no silicon channel, gate metal or fixed charge, and the layer was put at the interface by hand. The potentials have no explicit long-range electrostatics. PET-MAD's energies favour large dipoles more than r²SCAN's do, so it probably exaggerates differences between layers. The slab's free faces can set its gap. The melt's height is fixed by an assumed volume for each oxide, which the added thickness mostly repeats.", "note": "This is one small glass. Its step scatters from glass to glass by 0.6 to 1.2 V, depending on the layer, so only the mean of many is a prediction. A state's shares are as our DFT code divides it among the atoms, and another division would give other shares.", "caution": "Some of these results are doubtful; see the notes after them.", "zero_of_the_shifts": "The blank only adds HfO₂ to HfO₂, which should shift nothing, yet its vacuum step lies 0.26 ± 0.05 V from that of the stack with no layer, for an unknown cause. So the zero of these shifts is unsure by about that much, and those from the blank were mostly more negative than the measured ones.", "threshold_shift_of_all_cells_V": {"mean": -0.432, "standard_error": 0.078, "cells": 127, "mean_from_the_stack_with_no_layer": -0.169}, "r2SCAN": {"vacuum_step_hafnia_less_silica_eV": -2.885, "slab_gap_eV": 3.183, "highest_filled_state_shares": {"Si": 0.03, "O": 0.95, "Hf": 0.0, "Dy": 0.02, "Sc": 0.0}, "lowest_empty_state_shares": {"Si": 0.0, "O": 0.4, "Hf": 0.6, "Dy": 0.0, "Sc": 0.0}, "threshold_shift_V": 1.489, "largest_force_left_eV_per_angstrom": 0.094, "dopants": {"Dy": {"effective_coordination_number": 5.06, "oxygen_bond_angstrom": 2.232, "share_of_its_oxygens_on_Si": 0.5, "share_of_its_oxygens_on_Hf": 0.46}, "Sc": {"effective_coordination_number": 5.58, "oxygen_bond_angstrom": 2.14, "share_of_its_oxygens_on_Si": 0.7, "share_of_its_oxygens_on_Hf": 0.3}}, "Si_O_Si_bridges": 40, "oxygens_on_one_Si": 16, "O_O_bonds": 0}, "structure_from_the_learned_potentials": {"cell_angstrom": [10.5, 10.5, 29.0], "elements": "Si O O Si O O O O O O O O O O Si O O O O Si O Si O Si O O O Si O O Si O Si Si O O O O O Si O O Si Si Si Si Si O O O O O O Si Si O O O Si Si Si Si O O O O O O Si Si O O O O Hf O O Hf Hf O O Hf O O O O O Hf Hf O O Hf Hf O O Hf O O O O O Hf O O O Hf Hf Hf O O Hf O O O Hf O O O O O O O O Hf O Hf Hf Hf Hf O O O O O O O O Hf Hf Hf Hf O O O Dy O O Sc O Dy Dy O Dy O O O Dy Sc O O Dy O O O", "tags": "10011111001101001000000010101101100110010001010000011001001111001111100122122122222111111222112121112121222112121222112211221121211122121222111111111111111111111111", "positions_angstrom": [[6.021, 5.8, 9.764], [6.033, 1.217, 6.294], [3.886, 8.082, 8.61], [2.288, 4.297, 12.684], [2.09, 0.081, 11.87], [10.394, 6.907, 11.919], [9.884, 0.145, 10.181], [7.026, 4.676, 10.338], [4.447, 2.524, 8.02], [1.002, 2.716, 5.257], [1.594, 4.929, 11.388], [7.808, 2.406, 11.556], [8.086, 0.843, 7.979], [1.532, 8.041, 9.769], [3.244, 1.565, 8.55], [6.092, 9.52, 7.826], [1.667, 5.294, 13.913], [9.304, 9.105, 8.028], [6.905, 5.936, 6.022], [1.547, 9.244, 5.861], [5.449, 5.414, 8.273], [9.769, 4.477, 8.489], [0.288, 3.91, 7.389], [2.596, 6.413, 5.984], [6.758, 7.259, 9.924], [10.462, 9.365, 5.581], [7.661, 9.724, 9.974], [6.982, 0.121, 6.996], [3.904, 4.531, 12.802], [8.313, 5.323, 13.974], [2.14, 1.703, 5.872], [9.428, 4.523, 11.589], [4.588, 5.964, 12.386], [4.805, 9.402, 8.797], [7.857, 9.764, 5.928], [9.013, 3.334, 9.329], [3.457, 7.038, 12.874], [8.753, 5.523, 7.799], [1.642, 5.239, 5.386], [7.289, 1.114, 16.74], [5.622, 3.816, 6.121], [9.032, 7.354, 5.965], [8.516, 5.862, 6.235], [7.253, 6.581, 14.108], [4.952, 2.414, 6.47], [2.88, 1.45, 11.829], [9.152, 8.893, 6.393], [4.192, 6.049, 5.964], [2.104, 0.169, 5.32], [2.278, 7.878, 5.279], [9.487, 4.816, 5.374], [3.062, 1.863, 10.196], [1.22, 7.892, 14.114], [5.515, 5.344, 6.637], [2.284, 7.912, 8.361], [5.2, 9.395, 10.35], [2.138, 6.531, 7.539], [2.01, 1.713, 7.508], [8.849, 10.289, 9.008], [2.447, 6.788, 14.132], [0.113, 5.535, 11.072], [8.268, 3.695, 10.764], [3.814, 0.082, 8.388], [1.738, 9.137, 7.464], [0.05, 5.506, 9.475], [3.108, 7.038, 15.554], [4.763, 5.93, 10.791], [6.96, 8.975, 12.22], [6.619, 8.683, 10.711], [0.465, 4.179, 5.799], [3.65, 2.209, 5.522], [5.994, 6.3, 13.131], [7.261, 9.987, 23.677], [2.013, 2.976, 23.694], [7.558, 8.226, 19.638], [2.013, 9.98, 23.682], [4.456, 6.473, 23.743], [2.283, 4.728, 19.542], [5.885, 2.976, 22.203], [9.7, 2.98, 23.74], [7.26, 2.983, 23.67], [0.64, 9.981, 22.21], [9.702, 6.483, 23.734], [6.147, 6.451, 20.053], [9.79, 6.645, 16.118], [6.106, 2.97, 19.944], [3.394, 10.14, 19.39], [3.835, 1.108, 14.942], [7.568, 4.681, 19.584], [2.013, 6.483, 23.693], [4.456, 2.971, 23.738], [0.642, 2.982, 22.219], [2.123, 1.224, 19.659], [8.684, 6.47, 19.748], [10.026, 4.73, 21.925], [4.916, 3.17, 17.901], [2.049, 8.228, 21.73], [2.024, 0.477, 15.088], [3.642, 8.08, 18.006], [3.434, 2.664, 19.19], [7.297, 8.23, 21.725], [10.116, 6.451, 18.167], [10.024, 8.232, 21.919], [0.939, 6.53, 20.011], [2.052, 4.733, 21.737], [8.555, 8.231, 23.307], [3.305, 1.223, 23.316], [7.447, 1.258, 19.671], [1.022, 3.01, 20.073], [7.299, 4.738, 21.721], [4.928, 9.732, 18.148], [4.456, 9.973, 23.741], [8.869, 4.785, 17.94], [9.702, 9.981, 23.733], [8.552, 1.231, 23.304], [7.296, 1.231, 21.719], [8.662, 10.034, 19.804], [3.47, 6.466, 19.908], [10.024, 1.234, 21.92], [4.769, 1.224, 21.919], [0.97, 4.871, 18.07], [8.586, 1.11, 17.792], [4.774, 4.727, 21.928], [3.305, 8.223, 23.316], [8.642, 2.912, 19.726], [4.891, 6.457, 18.436], [8.552, 4.73, 23.308], [2.276, 8.173, 19.628], [5.887, 9.977, 22.208], [0.899, 1.066, 18.064], [8.857, 8.266, 18.008], [6.913, 2.548, 16.135], [2.049, 1.236, 21.731], [4.773, 8.224, 21.925], [3.738, 4.838, 18.022], [7.262, 6.482, 23.687], [0.979, 8.273, 18.042], [0.643, 6.481, 22.216], [5.891, 6.477, 22.213], [3.308, 4.724, 23.321], [10.111, 9.944, 18.311], [6.204, 8.157, 18.08], [8.381, 7.808, 14.012], [7.333, 10.271, 15.893], [8.101, 4.403, 15.927], [4.115, 1.321, 12.943], [4.102, 2.574, 16.2], [10.037, 6.611, 13.977], [6.071, 1.075, 17.96], [8.17, 0.348, 11.931], [10.437, 0.97, 14.882], [6.896, 6.697, 15.69], [0.689, 9.134, 11.388], [6.108, 9.952, 20.024], [0.904, 9.905, 20.076], [2.022, 2.695, 12.654], [10.213, 2.988, 18.068], [8.308, 8.377, 15.995], [10.162, 9.744, 16.236], [9.841, 0.004, 13.118], [2.086, 8.87, 16.106], [4.236, 10.111, 16.264], [6.255, 4.788, 17.956], [9.758, 2.885, 15.889]]}, "structure_after_r2SCAN": {"cell_angstrom": [10.5, 10.5, 29.0], "elements": "Si O O Si O O O O O O O O O O Si O O O O Si O Si O Si O O O Si O O Si O Si Si O O O O O Si O O Si Si Si Si Si O O O O O O Si Si O O O Si Si Si Si O O O O O O Si Si O O O O Hf O O Hf Hf O O Hf O O O O O Hf Hf O O Hf Hf O O Hf O O O O O Hf O O O Hf Hf Hf O O Hf O O O Hf O O O O O O O O Hf O Hf Hf Hf Hf O O O O O O O O Hf Hf Hf Hf O O O Dy O O Sc O Dy Dy O Dy O O O Dy Sc O O Dy O O O", "tags": "10011111001101001000000010101101100110010001010000011001001111001111100122122122222111111222112121112121222112121222112211221121211122121222111111111111111111111111", "positions_angstrom": [[6.028, 5.771, 9.758], [6.033, 1.217, 6.294], [3.886, 8.082, 8.61], [2.34, 4.023, 12.586], [2.122, -0.121, 11.758], [10.606, 6.775, 11.884], [9.847, 0.153, 10.181], [7.106, 4.728, 10.374], [4.447, 2.524, 8.02], [1.002, 2.716, 5.257], [1.704, 4.692, 11.276], [7.839, 2.454, 11.622], [8.086, 0.843, 7.979], [1.508, 7.986, 9.748], [3.244, 1.565, 8.55], [6.092, 9.52, 7.826], [1.681, 4.952, 13.83], [9.304, 9.105, 8.028], [6.905, 5.936, 6.022], [1.547, 9.244, 5.861], [5.449, 5.414, 8.273], [9.769, 4.477, 8.489], [0.288, 3.91, 7.389], [2.596, 6.413, 5.984], [6.671, 7.26, 10.005], [10.462, 9.365, 5.581], [7.66, 9.679, 9.982], [6.982, 0.121, 6.996], [3.952, 4.271, 12.716], [8.23, 4.98, 13.8], [2.14, 1.703, 5.872], [9.563, 4.48, 11.596], [4.56, 5.736, 12.286], [4.805, 9.402, 8.797], [7.857, 9.764, 5.928], [9.032, 3.34, 9.356], [3.409, 6.759, 12.813], [8.753, 5.523, 7.799], [1.642, 5.239, 5.386], [7.234, 0.756, 16.491], [5.622, 3.816, 6.121], [9.032, 7.354, 5.965], [8.516, 5.862, 6.235], [7.258, 6.296, 13.922], [4.952, 2.414, 6.47], [2.9, 1.249, 11.735], [9.152, 8.893, 6.393], [4.192, 6.049, 5.964], [2.104, 0.169, 5.32], [2.278, 7.878, 5.279], [9.487, 4.816, 5.374], [3.048, 1.823, 10.182], [1.222, 7.502, 14.173], [5.515, 5.344, 6.637], [2.284, 7.912, 8.361], [5.174, 9.434, 10.357], [2.138, 6.531, 7.539], [2.01, 1.713, 7.508], [8.827, 10.279, 8.999], [2.46, 6.43, 14.094], [0.274, 5.429, 11.003], [8.322, 3.715, 10.797], [3.814, 0.082, 8.388], [1.738, 9.137, 7.464], [0.106, 5.49, 9.433], [3.198, 6.643, 15.484], [4.705, 5.75, 10.702], [6.906, 9.044, 12.253], [6.568, 8.705, 10.75], [0.465, 4.179, 5.799], [3.65, 2.209, 5.522], [5.971, 6.117, 12.981], [7.181, 9.605, 23.4], [1.933, 2.594, 23.418], [7.481, 7.857, 19.36], [1.933, 9.599, 23.406], [4.376, 6.091, 23.467], [2.22, 4.339, 19.258], [5.805, 2.594, 21.926], [9.62, 2.598, 23.464], [7.18, 2.602, 23.394], [0.56, 9.6, 21.934], [9.622, 6.101, 23.458], [6.05, 6.05, 19.769], [9.776, 6.281, 15.898], [6.026, 2.606, 19.662], [3.302, 9.78, 19.148], [3.852, 0.721, 14.731], [7.479, 4.334, 19.31], [1.932, 6.101, 23.416], [4.376, 2.589, 23.462], [0.562, 2.6, 21.943], [2.049, 0.864, 19.381], [8.598, 6.118, 19.501], [9.945, 4.349, 21.648], [4.876, 2.794, 17.651], [1.969, 7.847, 21.454], [2.047, 0.096, 14.882], [3.566, 7.746, 17.792], [3.367, 2.283, 18.932], [7.217, 7.848, 21.449], [10.049, 6.094, 17.913], [9.944, 7.85, 21.642], [0.855, 6.156, 19.753], [1.972, 4.352, 21.461], [8.475, 7.849, 23.031], [3.225, 0.842, 23.039], [7.392, 0.891, 19.407], [0.942, 2.638, 19.805], [7.219, 4.357, 21.445], [4.868, 9.37, 17.934], [4.376, 9.592, 23.464], [8.804, 4.438, 17.713], [9.622, 9.599, 23.457], [8.472, 0.849, 23.028], [7.216, 0.85, 21.442], [8.581, 9.671, 19.552], [3.383, 6.082, 19.62], [9.944, 0.852, 21.644], [4.689, 0.842, 21.643], [0.913, 4.508, 17.802], [8.534, 0.756, 17.54], [4.694, 4.345, 21.652], [3.224, 7.841, 23.04], [8.56, 2.554, 19.471], [4.797, 6.094, 18.127], [8.472, 4.349, 23.031], [2.2, 7.801, 19.373], [5.806, 9.595, 21.932], [0.831, 0.708, 17.776], [8.79, 7.916, 17.752], [6.8, 2.195, 15.934], [1.969, 0.854, 21.454], [4.692, 7.843, 21.649], [3.687, 4.44, 17.772], [7.182, 6.1, 23.41], [0.911, 7.912, 17.8], [0.563, 6.1, 21.94], [5.811, 6.095, 21.937], [3.228, 4.342, 23.044], [10.046, 9.581, 18.067], [6.116, 7.792, 17.845], [8.435, 7.456, 13.748], [7.314, 9.936, 15.622], [7.957, 4.068, 15.731], [4.176, 1.093, 12.78], [4.016, 2.174, 16.0], [10.049, 6.176, 13.798], [6.032, 0.679, 17.722], [8.171, 0.361, 11.88], [10.481, 0.704, 14.77], [6.927, 6.449, 15.503], [0.603, 9.047, 11.313], [6.029, 9.583, 19.778], [0.814, 9.544, 19.813], [2.035, 2.439, 12.618], [10.125, 2.644, 17.82], [8.371, 8.104, 15.694], [10.134, 9.398, 16.01], [9.837, -0.179, 13.018], [2.108, 8.533, 15.948], [4.239, 9.723, 16.048], [6.205, 4.426, 17.64], [9.646, 2.592, 15.676]]}, "notes_on_the_results": {"known_limit": "Where our DFT code holds a lanthanide's 4f shell in the core, it uses pslibrary's PAW files with an added f projector. That projector was set by agreement with VASP, so a repeat in VASP isn't wholly independent. "}, "run_times": ["melt and quench of 2 cells with the learned potential PET-MAD, 64 runs (164 atoms): 2,870 to 5,125 s each on 4 vCPUs (AMD EPYC).", "r²SCAN relaxation in our DFT code, 128 runs (164 atoms): 122 to 1,159 s each on 16 vCPUs (AMD EPYC, Intel Xeon).", "HSE06 single point in our DFT code, 4 runs (164 atoms): 461 to 818 s each on 16 vCPUs (AMD EPYC, Intel Xeon)."]}